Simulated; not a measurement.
{"formula": "PH4Br", "space_group": "P4/nmm", "property": "orbital make-up of the electronic states", "method": {"name": "r²SCAN+rVV10, with Löwdin's projections of the states", "program": "our DFT code", "known_error": "In our tests on 61 crystals, our DFT code and VASP agreed within 0.05 eV on a centre and 1 point on a share nine times in ten, but another choice of orbitals often changes a share by 10 to 60% of itself, and typically moves a centre by 0.1 eV, or by 0.3 for an early metal's d and 0.7 for a metal's p."}, "notes": ["Our DFT code projects the states on free atoms' orbitals, made orthogonal by Löwdin's method, and our own script averages over energy, so counts and shares are approximate.", "A shell's centre is the mean energy of the middle 80% of its filled states, over all its element's atoms, and its marks are the means around their 10% and 90% points. Its count includes its share of the bonds, so a formally empty shell has one too.", "Energies are from the valence-band top, and states are counted down to −12 eV, or −17 for P 3p and Br 4p. A shell may have gaps between its marks, so its centre is a mean and needn't be a level. Weight in a distant band can pull a mark far out, and the centre too.", "The shares of the highest filled and the lowest empty state are means over any states that are degenerate with them. Those within 0.3 eV can differ, since a flatter band nearby can outweigh that state.", "The rest of the states lies in shells that aren't named, such as most elements' outer s, or in no orbital, as between the atoms.", "These states are calculated without spin–orbit coupling, which would split Br 4p.", "The remaining notes are on the crystal's structure and ground state.", "In a crystal of molecules, the gap in r²SCAN+rVV10 was typically 35 to 45% narrower than by G₀W₀ in our tests."], "structure": {"origin_choice": 2, "cell": {"a": 5.921, "c": 4.353}, "sites": [["P", "2a", 0.75, 0.25, 0], ["H", "8i", 0.25, 0.5579, 0.1895], ["Br", "2c", 0.25, 0.25, 0.6145]], "relaxed_in": "r²SCAN+rVV10", "starting_structure": "a calculated one from the Materials Project"}, "values": {"filled_shells": {"P 3p": {"electrons_per_atom": 3.1, "centre_eV": null, "lower_mark_eV": null, "upper_mark_eV": -3.7}, "H 1s": {"electrons_per_atom": 0.8, "centre_eV": -5.27, "lower_mark_eV": -7.5, "upper_mark_eV": -4.0}, "Br 4p": {"electrons_per_atom": 5.7, "centre_eV": -0.53, "lower_mark_eV": -1.1, "upper_mark_eV": -0.2}}, "shares_within_0.3_eV_of_the_valence_band_top_percent": {"Br 4p": 94, "P 3p": 3, "H 1s": 2, "the rest": 2}, "shares_within_0.3_eV_of_the_conduction_band_bottom_percent": {"P 3p": 38, "H 1s": 37, "Br 4p": 1, "the rest": 23}, "shares_of_the_highest_filled_state_percent": {"Br 4p": 95, "H 1s": 3, "P 3p": 1, "the rest": 1}, "shares_of_the_lowest_empty_state_percent": {"P 3p": 40, "H 1s": 37, "the rest": 22}}, "ground_state": {"method": "r²SCAN+rVV10", "program": "our DFT code", "energy_above_hull_meV_per_atom": 0, "magnetic_order": "none"}, "notes_on_the_results": {"notes": ["Part of P 3p lies far down, among the s bands, which pull its lower mark down to −5.8 eV, and can pull its centre too, which comes out at −5.22 eV, so neither is given as a value."]}, "run_times": {"this_property": ["Our DFT code, r²SCAN+rVV10 single point with density of states (12 atoms, 150 k-points, 1,300-point k-mesh for the density of states): 8 s on 16 vCPUs (AMD EPYC)."]}}